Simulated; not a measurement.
{"formula": "Sr3Ga3N5", "space_group": "P-1", "property": "spin–orbit splittings at the band edges", "method": {"name": "r²SCAN with spin–orbit coupling", "program": "dft", "known_error": "In our tests on 11 semiconductors with no atom heavier than tellurium, r²SCAN's split-off energies were typically 5% under the measured ones (in Carrier and Wei, arXiv:cond-mat/0403409), while its gaps are usually too narrow, and its spin splittings have had only one test against measurement (Sakano et al., arXiv:1205.3005)."}, "notes": ["The bands, and so the gap, were made self-consistent with spin–orbit coupling, with no atom moved.", "The crystal has an inversion, which with time reversal keeps every level twofold, so no band's spins are split.", "The remaining notes are on the crystal's structure and ground state.", "The gap in r²SCAN is typically 20 to 30% too narrow, by our tests."], "structure": {"cell": {"a": 5.932, "b": 7.212, "c": 8.684, "alpha": 108.36, "beta": 103.6, "gamma": 95.26}, "sites": [["Sr", "2i", 0.1563, 0.1548, 0.2025], ["Sr", "2i", 0.1681, 0.3623, 0.8733], ["Sr", "2i", 0.3185, 0.911, 0.6087], ["Ga", "2i", 0.2089, 0.455, 0.5686], ["Ga", "2i", 0.3775, 0.6212, 0.2844], ["Ga", "2i", 0.4088, 0.8159, 0.973], ["N", "2i", 0.1139, 0.5525, 0.3817], ["N", "2i", 0.2458, 0.7231, 0.11], ["N", "2i", 0.2658, 0.0267, 0.9061], ["N", "2i", 0.3389, 0.213, 0.5272], ["N", "2i", 0.4553, 0.6094, 0.7771]], "relaxed_in": "r²SCAN", "starting_structure": "a measured one from the Crystallography Open Database"}, "values": {"r²SCAN_gap_without_the_coupling_eV": 1.89, "r²SCAN_gap_with_the_coupling_eV": 1.89, "valence_top_at": "Γ", "conduction_bottom_at": "Γ", "valence_spin_splitting_meV": 0, "valence_spin_splitting_coefficient_α_eV_Å": 0, "conduction_spin_splitting_meV": 0, "conduction_spin_splitting_coefficient_α_eV_Å": 0}, "ground_state": {"method": "r²SCAN", "program": "dft", "energy_above_hull_meV_per_atom": 0, "magnetic_order": "none"}, "notes_on_the_results": {"notes": ["Without the coupling, neither edge is a threefold level that lies clear of the other bands, so no split-off energy is given."]}, "run_times": {"this_property": ["r²SCAN+SOC single point with band energies (22 atoms, 36 k-points, with a search for the band edges over many further k-points): 9.8 min on 16 vCPUs (AMD EPYC)."]}}